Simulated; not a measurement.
{"formula": "Mn2RhIr", "space_group": "I4/mmm", "property": "relaxed structure and formation energy", "method": {"name": "r²SCAN", "program": "dft", "known_error": "On magnetic metals in our tests, it missed measured formation enthalpies by 0.08 eV per atom and volumes by 2% on average. Its competing phases and elements may have used any of our builds. Put on one zero, their energies agreed within 0.13 meV per atom in nine of ten, but about one magnetic run in fifty ended in another state."}, "notes": ["A learned potential took the relaxation's first steps, and DFT finished it. No distortion of lower symmetry was looked for, except any that an order of spins or orbitals brings, so the crystal may be unstable against one.", "The values with spin–orbit coupling rest on a further run, with no atom moved and the spins started along c. All the others leave it out.", "The hull is built from a list of measured and predicted phases of these elements, in the same method. Most of those were relaxed by a learned potential and then loosely by DFT, which in a few left the potential's cell as it was.", "In our tests the cohesive energies of 22 transition metals missed by 0.4 eV per atom on average, and a compound carries its elements' errors in proportion.", "The states at the Fermi level are averaged over about 0.1 eV.", "The formation energy is relative to antiferromagnetic δ-Mn (lower in r²SCAN than its usual form), fcc Rh and fcc Ir.", "r²SCAN can give a metal moments that are too large, or that the real one lacks, and can choose the wrong order.", "r²SCAN's large moments on Mn made several metals' volumes over 5% too large in our tests."], "caution": "Some of these results are doubtful; see the notes after them.", "structure": {"cell": {"a": 3.889, "c": 7.168}, "sites": [["Mn", "4d", 0, 0.5, 0.25], ["Rh", "2a", 0, 0, 0], ["Ir", "2b", 0, 0, 0.5]], "relaxed_in": "r²SCAN", "before_relaxation": {"source": "a calculated one from the Materials Project", "space_group": "Fm-3m", "cell": {"a": 6.057}, "sites": [["Mn", "8c", 0.25, 0.25, 0.25], ["Rh", "4a", 0, 0, 0], ["Ir", "4b", 0.5, 0.5, 0.5]]}}, "values": {"formation_energy_eV_per_atom": -0.442, "energy_above_hull_meV_per_atom": 4, "cohesive_energy_eV_per_atom": 5.2, "band_gap_eV": 0.0, "states_at_fermi_level_per_eV_per_atom": 0.64, "unenhanced_sommerfeld_coefficient_mJ_per_K2_per_mol_of_atoms": 1.51, "density_g_per_cm3": 12.41, "volume_Å3_per_atom": 13.55, "magnetic_order": "antiferromagnetic", "kind_of_order_is_decided_in_this_method": true, "net_moment_μB_per_formula_unit": 0.0, "formation_energy_with_spin_orbit_eV_per_atom": -0.443, "band_gap_with_spin_orbit_eV": 0.0, "states_at_fermi_level_with_spin_orbit_per_eV_per_atom": 0.63, "dimensions_of_bonding": 3, "is_polar": false, "nearest_neighbours_Å": {"Mn–Ir": 2.64, "Mn–Rh": 2.64}, "neighbours": {"Mn": "4 Rh at 2.64 Å, 4 Ir at 2.64 Å and 4 Mn at 2.75 Å [cuboctahedron]", "Rh": "8 Mn at 2.64 Å and 4 Ir at 2.75 Å [cuboctahedron]", "Ir": "8 Mn at 2.64 Å and 4 Rh at 2.75 Å [cuboctahedron]"}, "shortest_distances_of_other_pairs_Å": {"Rh–Rh": 3.89, "Ir–Ir": 3.89}, "lowest_mixture_of_other_formulas": [{"formula": "MnIr", "space_group": "P4/mmm", "share_of_atoms": 0.5, "formation_energy_eV_per_atom": -0.471, "structure_is_by_analogy": true}, {"formula": "MnRh", "space_group": "Pm-3m", "share_of_atoms": 0.5, "formation_energy_eV_per_atom": -0.42, "structure_is_from": "the Materials Project"}], "energy_above_that_mixture_meV_per_atom": 4}, "notes_on_the_results": {"notes": ["The crystal's relaxation began in space group Fm-3m with 4 atoms in the primitive cell, and didn't keep that symmetry.", "Another structure of this formula, one from the Materials Project in space group Fm-3m, lies 30 meV per atom above the crystal.", "Against the structure on which the magnetic orders were first compared, the lowest one's relaxation strains the crystal by up to 17.0%."]}, "run_times": {"relaxation_and_ground_state": ["The learned potential PET-OMat, first guess at the structure, which DFT may not use (4 atoms): 7 s on 4 vCPUs (Intel Xeon).", "r²SCAN single point, 13 runs (spin-polarised): from 6 s (4 atoms, 6×6×6 k-mesh) to 29 s (8 atoms, 810 k-points) on 4 vCPUs (AMD EPYC), summing to 3.0 min.", "r²SCAN relaxation (4 atoms, 9×9×9 k-mesh, spin-polarised, 4 steps): 11 s on 4 vCPUs (AMD EPYC).", "r²SCAN relaxation, 8 runs (spin-polarised): from 9 s (8 atoms, 360 k-points, 4 steps) to 17 s (8 atoms, 384 k-points, 9 steps) on 16 vCPUs (AMD EPYC), summing to 99 s.", "r²SCAN single point with band energies (8 atoms, 810 k-points, bands at 205 k-points, spin-polarised): 14 s on 16 vCPUs (AMD EPYC).", "r²SCAN single point with density of states (8 atoms, 216 k-points, 1,728-point k-mesh for the density of states, spin-polarised): 12 s on 16 vCPUs (AMD EPYC).", "r²SCAN+SOC single point with density of states (8 atoms, 216 k-points, 1,728-point k-mesh for the density of states): 26 s on 16 vCPUs (AMD EPYC).", "Together these used 53 vCPU-minutes."]}}